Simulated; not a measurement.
{"formula": "CrFe3Sb4", "space_group": "P-3m1", "property": "magnetic moments under pressure", "method": {"name": "r²SCAN, from cells of slightly less and more volume with the shape and atoms relaxed, at 0 K", "program": "dft", "known_error": "In our tests of r²SCAN on three strongly magnetic metals, the net moment's fall with pressure was within 12% of the measured one in two of them, but three times too small in YFe₂, and in 29 crystals whose d ln m/d ln V was 1 or more, another meta-GGA found no magnetic order in half, and typically differed by a factor of two in the rest."}, "notes": ["The values leave out spin–orbit coupling.", "The remaining notes are on the crystal's structure and ground state.", "r²SCAN puts the magnetic metals Cr, Fe and Co too low in energy beside many of their compounds, so one that has been made can seem unstable, most of all where that element is among its competing phases.", "r²SCAN can give a metal moments that are too large, or that the real one lacks, and can choose the wrong order."], "caution": "The crystal's structure or ground state is in some doubt; see the notes after the results.", "values": {"log_moment_slope_with_log_volume": 0.93, "hydrostatic_bulk_modulus_GPa": 76.4}, "structure": {"cell": {"a": 4.063, "c": 10.733}, "sites": [["Cr", "1a", 0, 0, 0], ["Fe", "1b", 0, 0, 0.5], ["Fe", "2c", 0, 0, 0.2619], ["Sb", "2d", "1/3", "2/3", 0.1383], ["Sb", "2d", "1/3", "2/3", 0.6209]], "relaxed_in": "r²SCAN", "starting_structure": "a calculated one from the Alexandria database"}, "ground_state": {"method": "r²SCAN", "program": "dft", "energy_above_hull_meV_per_atom": 98, "magnetic_order": "antiferromagnetic"}, "notes_on_the_results": {"notes": ["With 2% less and more volume (steps of 0.02 in ln V), and the shape and atoms relaxed, in the same magnetic order, the pressure changes by +1.59 and −1.47 GPa, which is a bulk modulus of 76.4 GPa. Each 1% of volume changes a by 0.32% and c by 0.35%.", "The integral of the spin density's size, which is 1.52 μB per atom, changes by −1.91% when squeezed and by +1.81% when stretched, so d ln m/d ln V is 0.93.", "The remaining notes are on the crystal's structure and ground state.", "In its magnetic order, a distortion strains the crystal by up to 2.1% and shifts atoms by up to 0.07 Å, which is averaged out in the structure that is given."]}, "run_times": {"this_property": ["r²SCAN relaxation in a fixed cell, 7 runs (16 atoms, 294 k-points, spin-polarised): from 48 s (3 steps) to 3.1 min (4 steps) on 16 vCPUs, summing to 9.2 min."]}}